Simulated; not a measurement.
{"formula": "La3CdAlS7", "space_group": "P6_3", "property": "elastic stiffness", "method": {"name": "r²SCAN, from the stresses under strains of about 1% with the atoms relaxed, at 0 K", "program": "dft", "known_error": "In our tests of r²SCAN on semiconductors and insulators without moments, the bulk modulus was typically 6% from the measured one (167 crystals), and the shear modulus 4%, mostly too high (57)."}, "notes": ["The constants are the independent ones, in Voigt's notation, with x along a and y in the plane of a and b.", "The first three moduli are a polycrystal's, as Hill's means of Reuss's and Voigt's bounds, and they give the sound speeds and the Debye temperature. The hydrostatic bulk modulus is a single crystal's, in the limit of zero pressure. The minimum conductivity is Cahill's estimate of what vibrations alone would carry in the same solid fully disordered, at high temperature, and isn't the crystal's.", "An elastically stable crystal can still have unstable vibrations.", "The remaining notes are on the crystal's structure and ground state.", "The gap in r²SCAN is typically 20 to 30% too narrow, by our tests."], "structure": {"cell": {"a": 10.26, "c": 6.2}, "sites": [["La", "6c", 0.1405, 0.3775, 0], ["Cd", "2a", 0, 0, 0.2839], ["Al", "2b", "1/3", "2/3", 0.4206], ["S", "2b", "1/3", "2/3", 0.7811], ["S", "6c", 0.095, 0.2481, 0.5484], ["S", "6c", 0.1037, 0.5825, 0.273]], "relaxed_in": "r²SCAN", "starting_structure": "a calculated one from the Materials Project"}, "values": {"bulk_modulus_GPa": 57.5, "shear_modulus_GPa": 27.9, "young_modulus_GPa": 72.1, "poisson_ratio": 0.29, "elastically_stable": true, "elastic_constants_GPa": {"C11": 103, "C12": 36.3, "C13": 46.7, "C33": 63.3, "C44": 36.0}, "density_g_per_cm3": 4.59, "hydrostatic_bulk_modulus_GPa": 56.3, "bulk_modulus_bounds_GPa": [56.3, 58.7], "shear_modulus_bounds_GPa": [25.6, 30.3], "universal_anisotropy_index": 0.96, "bulk_over_shear_modulus": 2.06, "young_moduli_along_x_y_z_GPa": [68.1, 68.1, 31.9], "linear_compressibilities_along_x_y_z_per_TPa": [3.75, 3.75, 10.3], "longitudinal_sound_speed_km_per_s": 4.54, "transverse_sound_speed_km_per_s": 2.47, "mean_sound_speed_km_per_s": 2.75, "debye_temperature_K": 286, "minimum_lattice_thermal_conductivity_W_per_m_K": 0.64}, "ground_state": {"method": "r²SCAN", "program": "dft", "energy_above_hull_meV_per_atom": 10, "magnetic_order": "none"}, "run_times": {"this_property": ["r²SCAN relaxation in a fixed cell for the elastic constants, 5 runs (24 atoms, 45 k-points): from 71 s (1 step) to 8.9 min (5 steps) on 4 vCPUs, summing to 20 min."]}}